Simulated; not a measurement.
{"formula": "Co3Ir", "space_group": "P6_3/mmc", "property": "magnetic moments under pressure", "method": {"name": "r²SCAN, from cells of slightly less and more volume with the shape and atoms relaxed, at 0 K", "program": "dft", "known_error": "In our tests of r²SCAN on three strongly magnetic metals, the net moment's fall with pressure was within 12% of the measured one in two of them, but three times too small in YFe₂, and in 29 crystals whose d ln m/d ln V was 1 or more, another meta-GGA found no magnetic order in half, and typically differed by a factor of two in the rest."}, "notes": ["The values leave out spin–orbit coupling.", "The remaining notes are on the crystal's structure and ground state.", "r²SCAN puts the magnetic metals Cr, Fe and Co too low in energy beside many of their compounds, so one that has been made can seem unstable, most of all where that element is among its competing phases.", "The magnetic orders were compared without spin–orbit coupling, which is strong on Ir, and can change which is lowest.", "r²SCAN can give a metal moments that are too large, or that the real one lacks, and can choose the wrong order."], "values": {"log_moment_slope_with_log_volume": 0.67, "hydrostatic_bulk_modulus_GPa": 245}, "structure": {"cell": {"a": 5.144, "c": 4.113}, "sites": [["Co", "6h", 0.8377, 0.6754, 0.25], ["Ir", "2c", "1/3", "2/3", 0.25]], "relaxed_in": "r²SCAN", "starting_structure": "a calculated one from the Open Quantum Materials Database"}, "ground_state": {"method": "r²SCAN", "program": "dft", "energy_above_hull_meV_per_atom": 16, "magnetic_order": "ferromagnetic"}, "notes_on_the_results": {"notes": ["With 2% less and more volume (steps of 0.02 in ln V), and the shape and atoms relaxed, in the same magnetic order, the pressure changes by +5.13 and −4.67 GPa, which is a bulk modulus of 245 GPa. Each 1% of volume changes a by 0.34% and c by 0.33%.", "The integral of the spin density's size, which is 1.85 μB per atom, changes by −1.37% when squeezed and by +1.32% when stretched, so d ln m/d ln V is 0.67. The net moment changes by −0.081 and +0.079 μB per formula unit."]}, "run_times": {"this_property": ["r²SCAN relaxation in a fixed cell, 5 runs (8 atoms, 1,200 k-points, spin-polarised): from 11 s (1 step) to 22 s (3 steps) on 16 vCPUs (AMD EPYC), summing to 83 s."]}}